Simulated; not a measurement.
{"about": "The threshold displacement energy is the least kinetic energy that one atom of a crystal has to be given for a defect to be left behind. It decides which ions and electrons damage the crystal in plasma etching, ion implantation and electron microscopy, and it depends strongly on the direction of the kick.", "case": "Si, bonded to 3 N and 1 O, in Si2N2O (sinoite structure), kicked in one direction (about 3° off [1 0 0], 59° from pointing at a bonded neighbour)", "series": ["Displacing Si, bonded to 3 N and 1 O, in Si2N2O (sinoite structure), as the kick's direction (indexed in axes of about 8.9, 5.5 and 4.8 Å) changes", "Displacing an atom A, bonded to 3 X and 1 Z, in crystals A2X2Z of the sinoite structure, with the kick's direction fixed (about 3° off [1 0 0], 59° from pointing at a bonded neighbour), as the crystal changes"], "method": "Born–Oppenheimer molecular dynamics in r²SCAN, in VASP (plane waves to 400 eV, the PAW files Si_GW, N_GW_new, O_GW_new, the Γ point alone, no spin, and Gaussian smearing of 0.1 eV), in a cell of 200 atoms at the lattice constants of r²SCAN. One atom of the relaxed crystal is given the kick, and our own velocity Verlet integrator moves the atoms on VASP's forces. Friction on the half of the atoms that lie farthest from the kick stands in for the rest of the crystal. A trajectory ends once every atom is back on a site of its own element, though not necessarily its first one, or once the damage has stopped changing. What is left is then relaxed, and counts as damage if an atom is still out of place and the cell lies over 0.5 eV above the perfect one. The kick is raised in strides of 20%, or more while no atom gets far, and the first stride that leaves damage is halved. Where an atom first went over 1.8 bonds and came back, at under two thirds of the threshold, the kicks 9.5% on either side are tried too.", "limits": "The nuclei are classical and start at rest, with no thermal or zero-point motion, which would blur the threshold. The electrons stay in their lowest state without spin, so excited states and doping play no part. The cell as a whole is neutral, though a vacancy and an interstitial in it can take opposite charges. Damage counts as lasting if it's still there at the end, however small the barrier to its healing, so much of it may not survive at room temperature. A stronger kick doesn't always leave more damage, and a narrow window of damage can be missed between the kicks that were tried, or below them.", "tests_of_the_method": "The cell's size, the friction and the rules for ending a trajectory were tested without DFT, on 180 thresholds in eight classical models of Si, diamond, SiC, GaN, CdTe, quartz and MgO, against longer runs in cells of about 4,000 atoms with no friction, and with the damage relaxed in both. Of the thresholds for any damage, 60% were the same and 86% within 20%, but 8% differed by over a factor of 1.5, and those for a vacancy and an interstitial did about as well. In the same models a search in steps of 9.5% found a lower window of damage in a tenth of the cases, a median 30% lower. The PAW files' errors at short range are from two free atoms' energy in r²SCAN, in VASP at 400 eV, less that with all electrons, in PySCF. Of 24 relaxed vacancy–interstitial pairs that were drawn at random (in Al2O3, AlN, GaAs, Ge, MgO, Si3N4, SiC, SiGe, SiO2), and run for 0.5 ps at about 250 K, 24 lasted. ", "lab_check": "In oxides this method missed its check against measurements. It sets r²SCAN's least threshold for a vacancy and an interstitial, over 10 to 16 directions, against one study's least threshold for each atom, as measured by irradiation with electrons: Al in Al2O3, 16.4 against 18 eV (−9%, Radiation Effects 74, 181 (1983)); O in Al2O3, 21.6 against 76 eV (−72%, Radiation Effects 74, 181 (1983)); O in MgO, 19.7 against 49 eV (−60%, J. Chem. Phys. 90, 807 (1989)). Other measurements for O in Al2O3 run from 40 to 90 eV. The median error is 60%, against a pass mark of 25%. Of the 3 pairs whose measured values differ by a factor of 1.5 or more, 3 are in the right order, against a mark of 80%, and the error in their log ratios is 81% of those ratios' size, against a mark of 50%. That is 3 of the 6 atoms that were planned, and the rest were left out for their cost and their little use in chips. Our damage may be among any element and has to last only a picosecond or less, whereas a measurement is put down to one element, and sees only defects that last far longer. The cause of the miss isn't known. These lowest pairs were each run for 0.5 ps at about 280 K and at 890 K. That of O in Al2O3 healed in one of its two runs, but the next lowest, at 23.7 eV, lasted, as did the other two.", "crystal_in_r²SCAN": {"name": "Si2N2O (sinoite structure)", "axes_in_which_directions_are_indexed_Å": {"a": [8.882, 0.0, 0.0], "b": [0.0, 5.493, 0.0], "c": [0.0, 0.0, 4.853]}, "volume_per_atom_Å³": 11.84, "masses_Da": {"Si": 28.08, "N": 14.01, "O": 16.0}, "shortest_distance_between_the_supercell's_images_Å": 14.3, "the_struck_atom's_bonds_Å": {"O": [1.63], "N": [1.72, 1.72, 1.73]}, "the_struck_atom's_Bader_charge": 3.12, "mean_Bader_charges": {"Si": 3.12, "N": -2.3, "O": -1.63}}, "direction": {"name": "about 3° off [1 0 0], 59° from pointing at a bonded neighbour", "unit_vector": [0.999, 0.037, 0.037], "atoms_near_its_line": [{"element": "N", "ahead_Å": 0.86, "aside_Å": 1.49}]}, "threshold_displacement_energy_in_r²SCAN": {"for_any_lasting_damage": {"eV": 49.1, "between_eV": [46.9, 51.4]}, "for_a_vacancy_and_an_interstitial": {"eV": 49.1, "between_eV": [46.9, 51.4]}, "about": "Each is the middle of the two kicks that it lies between. The second needs an empty site: one that is left over when as many sites as possible are each given an atom of their own, within 0.8 of their shortest bond, or 0.65 for an atom of another element that has a nearer site. In this open network, an atom with up to four neighbours also fills its first site while it keeps half of them, and has no bond to its own element. And a left-over site with up to four neighbours counts as empty only if the changes in all the atoms' coordination numbers, taken without sign and with 2 more for each bond between anions, add up to more than its own number of neighbours. Otherwise the network is taken to have only switched bonds. The second is usually sought up to three times the first, or 153 eV. The first also counts switched bonds and swapped atoms, if they cost over 0.5 eV. Either counts damage among any of the crystal's elements, and not only the struck one."}, "kicks_tried_in_r²SCAN": [{"kick_eV": 11.9, "outcome": "no damage: the crystal healed", "farthest_move_of_the_struck_atom_Å": 1.96, "most_kinetic_energy_of_another_atom_eV": 2.4, "fs": 144, "steps": 59, "drift_in_energy_as_percent_of_the_kick": 2.6}, {"kick_eV": 14.3, "outcome": "no damage: the crystal healed", "farthest_move_of_the_struck_atom_Å": 2.21, "most_kinetic_energy_of_another_atom_eV": 2.3, "fs": 150, "steps": 63, "drift_in_energy_as_percent_of_the_kick": 2.2}, {"kick_eV": 17.2, "outcome": "no damage: the crystal healed", "farthest_move_of_the_struck_atom_Å": 2.53, "most_kinetic_energy_of_another_atom_eV": 2.2, "fs": 130, "steps": 59, "drift_in_energy_as_percent_of_the_kick": 1.5}, {"kick_eV": 18.8, "outcome": "no damage: the crystal healed", "farthest_move_of_the_struck_atom_Å": 2.75, "most_kinetic_energy_of_another_atom_eV": 2.1, "fs": 127, "steps": 62, "drift_in_energy_as_percent_of_the_kick": -0.1}, {"kick_eV": 20.6, "outcome": "no damage: the crystal healed", "farthest_move_of_the_struck_atom_Å": 3.09, "most_kinetic_energy_of_another_atom_eV": 2.9, "fs": 127, "steps": 69, "drift_in_energy_as_percent_of_the_kick": 1.1}, {"kick_eV": 22.6, "outcome": "no damage: the crystal healed", "farthest_move_of_the_struck_atom_Å": 3.54, "most_kinetic_energy_of_another_atom_eV": 5.3, "fs": 187, "steps": 99, "drift_in_energy_as_percent_of_the_kick": -0.5}, {"kick_eV": 24.8, "outcome": "no damage: the crystal healed", "farthest_move_of_the_struck_atom_Å": 3.94, "most_kinetic_energy_of_another_atom_eV": 4.2, "fs": 187, "steps": 96, "drift_in_energy_as_percent_of_the_kick": -0.2}, {"kick_eV": 29.7, "outcome": "no damage: the crystal healed", "farthest_move_of_the_struck_atom_Å": 4.34, "most_kinetic_energy_of_another_atom_eV": 2.8, "fs": 194, "steps": 103, "drift_in_energy_as_percent_of_the_kick": -0.1}, {"kick_eV": 35.7, "outcome": "no damage: the crystal healed", "farthest_move_of_the_struck_atom_Å": 4.56, "most_kinetic_energy_of_another_atom_eV": 3.0, "fs": 192, "steps": 107, "drift_in_energy_as_percent_of_the_kick": 0.0}, {"kick_eV": 42.8, "outcome": "no damage: the crystal healed", "farthest_move_of_the_struck_atom_Å": 4.72, "most_kinetic_energy_of_another_atom_eV": 5.0, "fs": 204, "steps": 119, "drift_in_energy_as_percent_of_the_kick": -0.4}, {"kick_eV": 46.9, "outcome": "no damage: the crystal healed", "farthest_move_of_the_struck_atom_Å": 4.78, "most_kinetic_energy_of_another_atom_eV": 6.4, "fs": 248, "steps": 143, "drift_in_energy_as_percent_of_the_kick": 0.0}, {"kick_eV": 51.4, "outcome": "damage (empty sites: 1 Si; atoms between sites or sharing one: 1 O and 1 Si)", "farthest_move_of_the_struck_atom_Å": 5.57, "most_kinetic_energy_of_another_atom_eV": 8.2, "fs": 361, "steps": 178, "drift_in_energy_as_percent_of_the_kick": -0.2}], "course_of_the_weakest_damaging_kick_in_r²SCAN": {"kick_eV": 51.4, "columns": ["fs", "the struck atom's distance from its site, Å", "its kinetic energy, eV", "the cell's potential energy, eV"], "rows": [[3.6, 0.66, 47.25, 4.09], [4.82, 0.88, 45.69, 5.5], [7.33, 1.32, 43.18, 7.61], [11.23, 1.98, 39.0, 11.4], [16.76, 2.85, 34.32, 15.66], [24.16, 3.94, 27.2, 21.81], [36.26, 4.84, 2.71, 31.73], [55.27, 4.74, 0.2, 36.07], [83.15, 4.68, 1.05, 39.05], [123.01, 4.44, 0.25, 34.59], [184.8, 4.77, 0.43, 31.11], [276.53, 5.31, 0.01, 27.94]], "highest_potential_energy": {"eV": 39.05, "as_percent_of_the_kick": 76, "fs": 83.2, "the_struck_atom's_distance_from_its_site_Å": 4.68}, "most_kinetic_energy_of_another_atom": {"element": "O", "eV": 8.22, "fs": 37.4}, "closest_approaches_Å": {"N–N": 2.37, "N–O": 1.83, "N–Si": 1.41, "O–O": 2.03, "O–Si": 1.25, "Si–Si": 1.55}, "error_of_the_PAW_files_for_two_free_atoms_that_close_as_percent_of_the_kick": {"N–Si": 0.1, "O–Si": 0.1, "Si–Si": 0.0}}, "what_it_leaves_in_r²SCAN": {"kick_eV": 51.4, "the_struck_atom_ends": "on another site of its own element, 5.4 Å from its start", "empty_sites": [{"element": "Si", "from_the_struck_atom's_site_Å": 0.0}], "atoms_out_of_place": 2, "those_atoms": [{"atom": "another Si (number 2)", "moved_Å": 2.72, "nearest_site": "O", "from_that_site_Å": 1.39, "from_the_nearest_empty_site_or_its_periodic_image_Å": 6.69, "neighbours_Å": [["O", 1.59], ["N", 1.95], ["N", 2.03], ["Si", 2.13], ["Si", 2.66], ["Si", 2.76]]}, {"atom": "another O (number 28)", "moved_Å": 1.14, "nearest_site": "O", "from_that_site_Å": 1.14, "from_the_nearest_empty_site_or_its_periodic_image_Å": 6.84, "neighbours_Å": [["Si", 1.59], ["Si", 1.75]]}], "atoms_that_took_a_like_atom's_site": 1, "stored_as_percent_of_the_kick": 38}, "energies_by_method": {"about": "Single points in VASP, without spin, on the r²SCAN structures from the kick of 51.4 eV, each less the perfect cell's energy in the same method. They show how far the methods agree on the energies behind the threshold, and aren't thresholds themselves.", "potential_energy_of_its_highest_frame": {"r²SCAN": {"eV": 39.05}, "PBEsol": {"eV": 36.03, "percent_over_r²SCAN": -7.7}, "RPBE": {"eV": 35.9, "percent_over_r²SCAN": -8.1}, "HSE06": {"eV": 40.87, "percent_over_r²SCAN": 4.6}, "with_other_settings": {"r²SCAN on four k-points": {"eV": 39.06, "percent_over_r²SCAN": 0.0}, "r²SCAN at 900 eV, with the PAW files Si_GW, N_h_GW, O_h_GW": {"eV": 39.06, "percent_over_r²SCAN": 0.0}}, "the_methods_agree_on_its_sign": true}, "spin": "In r²SCAN, from parallel moments on the atoms around the damage, spin lowers its energy by 0.60 eV (3%), with a net moment of 2.0 μB."}, "projectiles_from_r²SCAN's_threshold_for_any_damage": {"about": "The least energy with which each could hand a free atom of this element 49.1 eV, in one head-on collision. These aren't a real ion's thresholds: it loses energy on its way in and pushes on several atoms at once, but in a compound can hand on more by way of another element's atom.", "ions_eV": {"H": 367.0, "He": 112.0, "B": 61.2, "F": 51.0, "Ar": 50.6, "As": 61.9, "Xe": 84.6}, "electron_keV": 439.0}, "structures": {"about": "Lengths are in Å, positions are Cartesian, and atoms are counted from 0.", "primitive_cell": {"symbols": ["Si", "Si", "Si", "Si", "N", "N", "N", "N", "O", "O"], "cell": [[4.4412, -2.7465, 0.0], [4.4412, 2.7465, 0.0], [0.0, 0.0, 4.8528]], "positions": [[1.5688, -0.8306, 0.0012], [7.3137, 0.8306, 2.4276], [7.3137, -0.8306, 0.0012], [1.5688, 0.8306, 2.4276], [1.9322, -0.6825, 1.6759], [6.9502, 0.6825, 4.1023], [6.9502, -0.6825, 1.6759], [1.9322, 0.6825, 4.1023], [4.4412, 1.5741, 4.5989], [4.4412, -1.5741, 2.1725]]}, "struck_atom_of_the_primitive_cell": 0, "supercell_in_primitive_vectors": [[2, 0, 2], [-2, -1, 1], [2, -2, -2]], "struck_atom_of_the_supercell": {"number": 0, "starts_at": [-7.313, -0.829, 4.854]}, "supercell_after_the_kick_of_51.4_eV": {"symbols": ["Si", "Si", "Si", "Si", "N", "N", "N", "N", "O", "O", "Si", "Si", "Si", "Si", "N", "N", "N", "N", "O", "O", "Si", "Si", "Si", "Si", "N", "N", "N", "N", "O", "O", "Si", "Si", "Si", "Si", "N", "N", "N", "N", "O", "O", "Si", "Si", "Si", "Si", "N", "N", "N", "N", "O", "O", "Si", "Si", "Si", "Si", "N", "N", "N", "N", "O", "O", "Si", "Si", "Si", "Si", "N", "N", "N", "N", "O", "O", "Si", "Si", "Si", "Si", "N", "N", "N", "N", "O", "O", "Si", "Si", "Si", "Si", "N", "N", "N", "N", "O", "O", "Si", "Si", "Si", "Si", "N", "N", "N", "N", "O", "O", "Si", "Si", "Si", "Si", "N", "N", "N", "N", "O", "O", "Si", "Si", "Si", "Si", "N", "N", "N", "N", "O", "O", "Si", "Si", "Si", "Si", "N", "N", "N", "N", "O", "O", "Si", "Si", "Si", "Si", "N", "N", "N", "N", "O", "O", "Si", "Si", "Si", "Si", "N", "N", "N", "N", "O", "O", "Si", "Si", "Si", "Si", "N", "N", "N", "N", "O", "O", "Si", "Si", "Si", "Si", "N", "N", "N", "N", "O", "O", "Si", "Si", "Si", "Si", "N", "N", "N", "N", "O", "O", "Si", "Si", "Si", "Si", "N", "N", "N", "N", "O", "O", "Si", "Si", "Si", "Si", "N", "N", "N", "N", "O", "O"], "cell": [[8.8825, -5.4931, 9.7056], [-13.3237, 2.7465, 4.8528], [0.0, -10.9861, -9.7056]], "positions": [[-1.89, -1.02, 4.79], [-1.56, 0.77, 7.24], [0.64, -1.49, 3.4], [-7.28, 0.87, 7.28], [-7.07, -0.64, 6.68], [-1.91, 0.65, 8.93], [-1.95, -0.76, 6.48], [-6.98, 0.77, 9.01], [-4.41, 1.54, 9.46], [-4.48, -1.57, 7.03], [-7.17, -6.27, 0.03], [-1.54, -4.64, 2.43], [-1.55, -6.33, -0.01], [-7.31, -4.63, 2.44], [-6.86, -6.13, 1.71], [-1.95, -4.79, 4.09], [-1.86, -6.17, 1.68], [-7.04, -4.79, 4.12], [-4.53, -4.28, 4.76], [-4.38, -7.06, 2.17], [-2.88, -3.59, -0.01], [3.02, -2.01, 2.34], [3.03, -3.61, -0.12], [-3.04, -1.95, 2.38], [-2.51, -3.44, 1.67], [2.38, -2.14, 3.99], [2.64, -3.49, 1.62], [-3.03, -2.09, 4.1], [-0.62, -2.05, 4.2], [0.06, -4.2, 2.2], [-3.04, -3.67, 4.86], [2.91, -1.93, 7.3], [2.87, -3.64, 4.87], [-2.94, -1.95, 7.29], [-2.55, -3.44, 6.51], [2.5, -2.06, 8.95], [2.48, -3.41, 6.52], [-2.53, -2.07, 8.96], [0.0, -1.2, 9.45], [-0.02, -4.3, 7.01], [-2.9, -3.58, 9.72], [2.87, -1.96, 12.15], [2.84, -3.58, 9.74], [-2.88, -1.92, 12.16], [-2.56, -3.43, 11.4], [2.57, -2.04, 13.84], [2.45, -3.45, 11.4], [-2.52, -2.08, 13.87], [0.02, -1.18, 14.32], [-0.05, -4.28, 11.81], [1.51, -0.86, -0.02], [7.38, 0.85, 2.44], [7.32, -0.86, 0.04], [1.61, 0.93, 2.48], [1.73, -0.82, 1.83], [7.06, 0.73, 4.13], [7.02, -0.65, 1.72], [2.24, 0.86, 4.07], [4.58, 1.66, 4.69], [4.46, -1.36, 2.24], [-2.88, -9.11, -4.85], [2.89, -7.36, -2.4], [3.05, -8.89, -4.8], [-2.83, -7.43, -2.43], [-2.49, -8.96, -3.18], [2.53, -7.55, -0.74], [2.52, -8.87, -3.17], [-2.48, -7.57, -0.76], [0.01, -6.69, -0.29], [0.02, -9.89, -2.73], [-2.84, -9.09, -0.02], [2.87, -7.42, 2.43], [2.89, -9.08, 0.01], [-2.82, -7.41, 2.42], [-2.47, -8.92, 1.66], [2.5, -7.57, 4.1], [2.51, -8.94, 1.68], [-2.48, -7.56, 4.09], [-0.01, -6.63, 4.58], [0.02, -9.83, 2.18], [-2.86, -9.06, 4.85], [2.88, -7.38, 7.28], [2.88, -9.07, 4.85], [-2.88, -7.39, 7.27], [-2.48, -8.91, 6.52], [2.49, -7.52, 8.95], [2.54, -8.9, 6.52], [-2.54, -7.51, 8.95], [-0.02, -6.65, 9.44], [0.05, -9.82, 6.99], [1.58, -6.27, -4.85], [7.3, -4.64, -2.4], [7.32, -6.27, -4.85], [1.55, -4.64, -2.42], [1.93, -6.15, -3.17], [7.31, -4.86, -0.77], [6.91, -6.15, -3.2], [1.9, -4.8, -0.74], [4.46, -3.88, -0.69], [4.44, -7.08, -2.74], [1.57, -6.32, -0.01], [7.23, -4.61, 2.37], [7.3, -6.33, 0.01], [1.63, -4.68, 2.38], [1.9, -6.2, 1.67], [6.94, -4.8, 4.1], [6.92, -6.17, 1.69], [1.96, -4.83, 4.07], [4.44, -3.8, 4.61], [4.42, -7.06, 2.19], [1.56, -6.33, 4.85], [7.3, -4.67, 7.29], [7.3, -6.31, 4.84], [1.54, -4.66, 7.29], [1.93, -6.16, 6.52], [6.91, -4.83, 8.97], [6.96, -6.18, 6.53], [1.91, -4.8, 8.95], [4.42, -3.89, 9.47], [4.44, -7.03, 7.03], [1.55, -6.3, 9.74], [7.29, -4.7, 12.15], [7.26, -6.34, 9.71], [1.48, -4.7, 12.22], [1.89, -6.17, 11.41], [6.93, -4.92, 13.82], [6.98, -6.24, 11.43], [1.75, -4.58, 13.87], [4.45, -3.96, 14.3], [4.38, -7.04, 11.56], [6.04, -3.53, 4.83], [11.77, -1.92, 7.27], [11.75, -3.6, 4.85], [6.05, -1.91, 7.28], [6.39, -3.42, 6.53], [11.4, -2.07, 8.95], [11.39, -3.44, 6.54], [6.39, -2.06, 8.96], [8.9, -1.17, 9.47], [8.88, -4.29, 7.1], [1.89, -11.55, -4.85], [7.37, -10.13, -2.4], [7.35, -11.79, -4.83], [1.59, -10.11, -2.41], [2.04, -11.62, -3.19], [6.98, -10.29, -0.73], [6.99, -11.64, -3.15], [1.91, -10.29, -0.74], [4.43, -9.48, -0.27], [4.47, -12.58, -2.69], [1.56, -11.82, 0.01], [7.3, -10.16, 2.42], [7.32, -11.81, 0.01], [1.59, -10.17, 2.44], [1.95, -11.68, 1.68], [6.96, -10.32, 4.1], [6.94, -11.69, 1.68], [1.94, -10.31, 4.11], [4.44, -9.43, 4.57], [4.45, -12.62, 2.16], [1.6, -11.82, 4.87], [7.31, -10.17, 7.27], [7.34, -11.84, 4.84], [1.62, -10.14, 7.28], [1.97, -11.66, 6.54], [6.94, -10.32, 8.95], [7.0, -11.7, 6.52], [1.99, -10.27, 8.94], [4.44, -9.39, 9.45], [4.5, -12.52, 7.01], [5.99, -9.06, 0.0], [11.73, -7.39, 2.42], [11.75, -9.05, -0.01], [6.0, -7.4, 2.43], [6.34, -8.93, 1.68], [11.38, -7.53, 4.1], [11.38, -8.91, 1.67], [6.36, -7.56, 4.11], [8.86, -6.68, 4.59], [8.87, -9.84, 2.14], [6.01, -9.08, 4.84], [11.74, -7.4, 7.29], [11.74, -9.04, 4.86], [6.01, -7.41, 7.27], [6.35, -8.94, 6.52], [11.36, -7.54, 8.98], [11.34, -8.9, 6.52], [6.37, -7.57, 8.95], [8.83, -6.67, 9.47], [8.87, -9.79, 7.02], [5.99, -14.56, 0.0], [11.81, -12.86, 2.42], [11.78, -14.56, -0.01], [6.01, -12.93, 2.43], [6.39, -14.44, 1.68], [11.49, -12.94, 4.11], [11.41, -14.4, 1.66], [6.41, -13.1, 4.1], [8.91, -12.19, 4.56], [8.9, -15.32, 2.31]]}}, "run_times": ["r²SCAN relaxation of the crystal's own cell in VASP (10 atoms): 422 s on 16 vCPUs (Intel Xeon).", "r²SCAN relaxation in VASP (200 atoms): 617 s on 32 vCPUs (Intel Xeon).", "a leg of a r²SCAN trajectory in VASP, 33 runs (200 atoms): 576 to 3,953 s each on 32 vCPUs (AMD EPYC, Intel Xeon).", "r²SCAN relaxation after a trajectory, in VASP (200 atoms): 1,638 s on 32 vCPUs (AMD EPYC).", "single points in VASP (r²SCAN, PBEsol, RPBE), 3 runs (200 atoms): 349 to 1,757 s each on 32 vCPUs (AMD EPYC, Intel Xeon).", "single point in VASP (r²SCAN), 7 runs (200 atoms): 298 to 2,694 s each on 32 vCPUs (AMD EPYC, Intel Xeon).", "single points in VASP (r²SCAN, HSE06), 3 runs (200 atoms): 1,570 to 3,824 s each on 32 vCPUs (AMD EPYC).", "r²SCAN single point in VASP, with Bader's charges by critic2 (200 atoms): 233 s on 32 vCPUs (AMD EPYC)."]}